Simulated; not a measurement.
{"formula": "Ba2BiSbO6", "space_group": "R-3", "property": "point defect", "of": {"defect": "Bi on Ba's site"}, "method": {"name": "DD-RSH-CAM supercell at one k-point, with the atoms held where r²SCAN left them after a search in PBEsol, and corrected for its size", "program": "VASP 6.6.1, with our DFT code for the band gap and the permittivities, and pydefect 0.10.1 for the correction"}, "notes": ["Charges from +3 to +1 were calculated, in a supercell of 60 atoms whose images lie 10.4 Å apart. There, at one mean-value k-point, away from Γ, VASP relaxed ten defect structures with PBEsol, and then, with r²SCAN, the best at each charge that the defect held. A relaxation stops, often at its first step in the second functional, once it is predicted to gain under 4 meV more in the first or 8 meV in the second, and that gain is counted. One that runs out of steps may have up to 50 meV left. The size correction (after Kumagai and Oba) uses a static permittivity of 29 to 35 by axis.", "Only the nearest neighbours are listed, so longer bonds may be left out.", "In our tests on nine oxides of Zn, Cd or main-group metals, DD-RSH-CAM's gap was always wider than the measured one, by 0.7 eV on average. So this gap may be too wide, and levels may lie nearer one edge or both than is given.", "The remaining notes are on the crystal's structure and ground state.", "With spin–orbit coupling a gap in r²SCAN is usually too narrow, so it needn't be nearer the real one than the gap without."], "caution": "Some of these results are doubtful; see the notes after them.", "values": {"host_band_gap_eV": 3.54, "stable_charges": [1, 0], "further_charges_may_be_stable": true, "transition_levels": [{"charges": "+1/0", "above_valence_band_eV": 2.65, "below_conduction_band_eV": 0.89}]}, "structure": {"cell": {"a": 6.08, "c": 14.73}, "sites": [["Ba", "6c", 0, 0, 0.251], ["Bi", "3a", 0, 0, 0], ["Sb", "3b", 0, 0, 0.5], ["O", "18f", 0.027, 0.4679, 0.2448]], "relaxed_in": "r²SCAN", "starting_structure": "a measured one from the Crystallography Open Database"}, "ground_state": {"method": "r²SCAN", "program": "our DFT code", "energy_above_hull_meV_per_atom": 0, "magnetic_order": "none"}, "notes_on_the_results": {"notes": ["VASP then ran DD-RSH-CAM on two of the defect's structures and on the perfect cell, with the atoms held. Those are the states that were stable in r²SCAN or might become so, and the hybrid hasn't tested any other charge. The valence-band top is the perfect cell's highest level, moved by r²SCAN's step from its k-point to the true top, and the gap of 3.5 eV is DD-RSH-CAM's by our DFT code. These values leave out spin–orbit coupling, which narrows the ground state's gap by 0.27 eV. DD-RSH-CAM's share of exact exchange falls from 100% at short range to 20% at long range, which is the inverse of the crystal's electronic permittivity, and is half way between at 0.4 Å.", "As the Fermi level rises through the gap, the defect's charge goes from +1 to 0. (+1/0) lies 2.65 eV above the valence-band top and 0.89 eV below the conduction-band bottom. No negative state was found to be stable in the gap (but no starting structure put a second electron into the first one's distortion).", "Counting from the valence-band top, the study from r²SCAN's energies, in HSE06's gap of 2.9 eV, has (+1/0) at 1.96 eV. That puts (+1/0) 0.91 eV below HSE06's conduction-band bottom. That study's energy at a charge of 0 isn't plain r²SCAN's, whose self-interaction tends to spread a carrier. The trapped electron's energy is taken from its orbital, as calculated in the same structure without that carrier.", "At a charge of +1, it has 9 O at 2.32 to 3.44 Å, where Ba had 12 O at 2.77 to 3.32 Å (of which 3 O are now 3.62 to 3.66 Å away), and lies 0.5 Å off the site. At a charge of 0, with one unpaired electron and 72% of the atoms' spin on one Bi, it has 7 O at 2.28 to 3.49 Å, where Ba had 12 O at 2.77 to 3.32 Å (of which 5 O are now 3.34 to 3.66 Å away), and lies 0.5 Å off the site.", "At a charge of +1, DD-RSH-CAM leaves a force of 0.8 eV/Å, net of any in the perfect cell, on an atom, so that state might gain up to some tenths of an eV by relaxing. With self-interaction taken out, the study in r²SCAN traps an electron 0.91 eV from the conduction-band bottom, at a charge of 0. Methods can differ by half an eV or more on such a carrier, even on one structure.", "No run was made at a negative charge, since the search stops where PBEsol shows no level of the defect's own for more electrons, so such a state isn't ruled out.", "The remaining notes are on the crystal's structure and ground state.", "Without spin–orbit coupling, a wide gap in r²SCAN of an oxide of Bi is typically within about 10% of the measured edge of absorption."], "on_the_method": {"known_error": "This sort of defect wasn't checked systematically, but donors' levels deeper than 0.1 eV were 0.4 eV from measured ones on average, and anion vacancies' 0.2 eV."}}, "run_times": {"this_property": ["Our DFT code, r²SCAN DFPT permittivity and Born charges with their ground state (10 atoms, 4×4×4 k-mesh, further k-points of its own for the field's response): 25 s on 16 vCPUs (AMD EPYC).", "Our DFT code, RPA@r²SCAN dielectric matrix at one q-point with its ground state (10 atoms, 4 k-points, 656 empty bands, 150 eV screening cutoff): 10 s on 16 vCPUs (AMD EPYC).", "Our DFT code, DD-RSH-CAM single point (10 atoms, 4×4×4 k-mesh): 32 s on 16 vCPUs (AMD EPYC).", "Our DFT code, DD-RSH-CAM's screened stand-in single point with band energies (10 atoms, 4×4×4 k-mesh, bands at 2 k-points): 50 s on 16 vCPUs (AMD EPYC).", "Our DFT code, r²SCAN single point (10 atoms, 4×4×4 k-mesh): 6 s on 4 vCPUs (AMD EPYC).", "Our DFT code, HSE06 single point with band energies (10 atoms, 4×4×4 k-mesh, bands at 2 k-points): 34 s on 16 vCPUs (AMD EPYC).", "Our DFT code, r²SCAN single point with band energies (10 atoms, 5×5×5 k-mesh, bands at 4 k-points): 9 s on 4 vCPUs (AMD EPYC).", "Our DFT code, r²SCAN DFPT Γ-point phonons, permittivity and Born charges with their ground state (10 atoms, 4×4×4 k-mesh, further k-points of its own for the field's response): 26 s on 16 vCPUs (AMD EPYC).", "pydefect, finite-size charge corrections, 18 runs: 2 to 3 s each on 4 vCPUs (AMD EPYC), summing to 40 s.", "Its runs, timed or not, include those on the perfect crystal, and the semilocal search for the defect's structures."]}}